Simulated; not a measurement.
{"formula": "Na3Li3CrBr8", "space_group": "C2/m", "property": "relaxed structure and formation energy", "method": {"name": "r²SCAN+U+rVV10 (U = 1 eV on Cr)", "program": "dft", "known_error": "On oxides and halides with a U in our tests, it missed measured formation enthalpies by 0.03 eV per atom and volumes by 2% on average. Its competing phases and elements may have used any of our builds. Put on one zero, their energies agreed within 0.13 meV per atom in nine of ten, but about one magnetic run in fifty ended in another state."}, "notes": ["A learned potential took the relaxation's first steps, and DFT finished it. No distortion of lower symmetry was looked for, except any that an order of spins or orbitals brings, so the crystal may be unstable against one.", "The hull is built from a list of measured and predicted phases of these elements, in the same method. Most of those were relaxed by a learned potential and then loosely by DFT, which in a few left the potential's cell as it was.", "The energies of the metals with a U, and of O₂, F₂ and Cl₂, each have a shift that is fitted to measured formation enthalpies.", "A label such as Na1 counts that element's sites, in the structure's order.", "The formation energy is relative to bcc Na, bcc Li, Cr's fitted energy and solid Br₂.", "Our list of phases has no other structure of this formula, so none was compared.", "In our tests on five chlorides and bromides, the gap in r²SCAN with a U was up to 1.5 eV too narrow.", "r²SCAN+U+rVV10 can choose the wrong magnetic order, or give one to a crystal that really has none.", "With a U, an order of the d orbitals can distort a crystal far more than it really does."], "caution": "Some of these results are doubtful; see the notes after them.", "structure": {"cell": {"a": 13.836, "b": 7.802, "c": 8.058, "beta": 124.25}, "sites": [["Na", "2a", 0, 0, 0], ["Na", "4e", 0.25, 0.25, 0], ["Li", "2d", 0, 0.5, 0.5], ["Li", "4f", 0.25, 0.25, 0.5], ["Cr", "2c", 0, 0, 0.5], ["Br", "4i", 0.2556, 0, 0.2691], ["Br", "4i", 0.2559, 0, 0.7401], ["Br", "8j", 0.0053, 0.2383, 0.2812]], "relaxed_in": "r²SCAN+U+rVV10 (U = 1 eV on Cr)", "before_relaxation": {"source": "a calculated one from the Alexandria database", "space_group": "R-3m", "cell": {"a": 8.014, "c": 20.446}, "sites": [["Na", "9d", 0.5, 0, 0.5], ["Li", "9e", 0.5, 0, 0], ["Cr", "3a", 0, 0, 0], ["Br", "6c", 0, 0, 0.257], ["Br", "18h", 0.1612, 0.8388, 0.0732]]}}, "values": {"formation_energy_eV_per_atom": -1.593, "energy_above_hull_meV_per_atom": 14, "band_gap_eV": 1.12, "gap_is_direct": false, "least_direct_gap_eV": 1.24, "density_g_per_cm3": 3.61, "volume_Å3_per_atom": 23.97, "magnetic_order": "ferromagnetic", "kind_of_order_is_decided_in_this_method": true, "net_moment_μB_per_formula_unit": 4.0, "dimensions_of_bonding": 3, "is_polar": false, "nearest_neighbours_Å": {"Cr–Br": 2.59, "Li–Br": 2.72, "Na–Br": 2.89}, "neighbours": {"Na1 and Na2": "6 Br at 2.89 to 2.93 Å [NaBr₆ octahedron, angles 80 to 100°]", "Li1 and Li2": "6 Br at 2.72 to 2.80 Å [LiBr₆ octahedron, angles 83 to 97°]", "Cr": "6 Br (4 at 2.59 and 2 at 2.93 Å) [CrBr₆ octahedron, uneven bonds]", "Br1": "3 Li (2 at 2.73 and 1 at 2.80 Å) and 3 Na (2 at 2.89 and 1 at 2.93 Å)", "Br2": "2 Li at 2.72 Å, 2 Na at 2.90 Å and 1 Cr at 2.93 Å", "Br3": "1 Cr at 2.59 Å, 2 Li at 2.73 and 2.80 Å and 2 Na at 2.90 and 2.93 Å"}, "shortest_distances_of_other_pairs_Å": {"Na–Na": 3.9, "Li–Li": 3.9, "Li–Cr": 3.9}, "lowest_mixture_of_other_formulas": [{"formula": "LiBr", "space_group": "Fm-3m", "share_of_atoms": 0.4, "formation_energy_eV_per_atom": -1.736, "structure_is_from": "the Materials Project"}, {"formula": "NaBr", "space_group": "Fm-3m", "share_of_atoms": 0.4, "formation_energy_eV_per_atom": -1.8, "structure_is_from": "the Materials Project"}, {"formula": "CrBr2", "space_group": "C2/m", "share_of_atoms": 0.2, "formation_energy_eV_per_atom": -0.964, "structure_is_from": "the Materials Project"}], "energy_above_that_mixture_meV_per_atom": 14}, "notes_on_the_results": {"notes": ["The crystal's relaxation began in space group R-3m with 15 atoms in the primitive cell, and didn't keep that symmetry.", "Through its 6 Br, each Na shares edges with 4 Na, 4 Li and 2 Cr, and corners with 6 Li. Through its 6 Br, each Li shares edges with 4 Na, 4 Li and 2 Cr, and corners with 6 Na. Through its 6 Br, Cr shares edges with 6 Na and 6 Li.", "Occupations of the d shells' natural orbitals, out of 1 for each spin, with U = 1 eV on Cr: Cr, majority 0.99 × 4, 0.30 and minority 0.16, 0.09, 0.04, 0.03 × 2.", "The electrons with a U may settle in several states, and this is the lowest that a search found in this cell. The orbitals with a U have less symmetry than the starting structure, and the atoms were free to follow.", "The band gap is indirect, from Γ to a point near k = (0, 0.5, 0.5). Both edges of the gap belong to the majority spin. The least direct gap within one spin lies at a point near k = (0, 0.48, 0.5). Here k is in the reciprocal axes of the conventional cell."]}, "run_times": {"relaxation_and_ground_state": ["The learned potential PET-OMat, first guess at the structure, which DFT may not use (15 atoms): 6 s on 4 vCPUs (Intel Xeon).", "r²SCAN+U+rVV10 single point (15 atoms, 3×3×3 k-mesh, spin-polarised): 28 s on 4 vCPUs (AMD EPYC).", "r²SCAN+U+rVV10 search for the lowest filling of the orbitals, 3 runs (15 atoms, 2×2×2 k-mesh, spin-polarised, light settings): 26 s to 2.0 min each on 4 vCPUs, summing to 3.8 min.", "r²SCAN+U+rVV10 single point, 12 runs (15 atoms, spin-polarised): from 10 s to 28 s (both of those: 3×3×3 k-mesh) on 4 vCPUs, summing to 3.2 min.", "r²SCAN+U+rVV10 single point, 9 runs (spin-polarised): from 7 s (15 atoms, 36 k-points, light settings) to 2.3 min (60 atoms, 50 k-points) on 16 vCPUs (Intel Xeon), summing to 4.0 min.", "r²SCAN+U+rVV10 relaxation, 6 runs (spin-polarised): from 10 s (15 atoms, 48 k-points, 5 steps) to 39 s (30 atoms, 100 k-points, 2 steps) on 16 vCPUs, summing to 2.4 min.", "r²SCAN+U+rVV10 single point with band energies, 2 runs (15 atoms, 200 k-points, spin-polarised): 24 s (bands at 22 k-points) and 33 s (bands at 68 k-points) on 16 vCPUs (Intel Xeon).", "Together these used 2.5 vCPU-hours."]}}